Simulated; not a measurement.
{"formula": "CaSi6N8", "space_group": "Imm2", "property": "refractive index and optical absorption", "method": {"name": "r²SCAN by independent particles, moved to HSE06's gap, without excitons, local fields, phonons or spin–orbit coupling", "program": "dft", "known_error": "In our tests on 54 crystals with direct gaps over 1.2 eV, it missed the refractive index measured below the gap by 3% on average, while Abbe numbers were about a quarter too high, and absorption near the edge was often only half the measured."}, "notes": ["Coordinates of k are in the reciprocal axes of the conventional cell.", "The remaining notes are on the crystal's structure and ground state.", "The gap in r²SCAN is typically 20 to 30% too narrow, by our tests."], "values": {"refractive_index_at_long_wavelengths": 2.02, "electronic_permittivity": 4.07, "refractive_index_at_589_nm": 2.06, "refractive_index_at_589_nm_by_polarisation": {"along a": 2.05, "along b": 2.04, "along c": 2.09}, "birefringence_at_long_wavelengths": 0.04, "birefringence_at_589_nm": 0.045, "abbe_number": 37, "onset_of_direct_absorption_at_1_per_μm_eV": 4.89, "onset_above_band_gap_eV": 0.45, "onset_of_direct_absorption_at_10_per_μm_eV": 5.5, "direct_absorption_at_589_nm_per_μm": 0, "efficiency_of_an_ideal_solar_cell_0.5_μm_thick_by_direct_absorption_percent": 0.0}, "structure": {"cell": {"a": 7.905, "b": 9.228, "c": 4.811}, "sites": [["Ca", "2a", 0, 0, 0], ["Si", "4d", 0, 0.3723, 0.4397], ["Si", "8e", 0.2025, 0.3386, 0.9307], ["N", "4c", 0.2112, 0, 0.3553], ["N", "4d", 0, 0.3154, 0.7854], ["N", "8e", 0.1803, 0.3016, 0.2839]], "relaxed_in": "r²SCAN", "starting_structure": "a guess, made by putting other elements into another crystal's structure, and relaxing or resizing it with learned potentials"}, "ground_state": {"method": "r²SCAN", "program": "dft", "energy_above_hull_meV_per_atom": 43, "magnetic_order": "none"}, "notes_on_the_results": {"notes": ["Every transition is moved up by 0.76 eV, which makes the least direct gap 4.83 eV, as in HSE06. The band gap in HSE06 is 4.44 eV, and without phonons nothing is absorbed between the two.", "The transition across r²SCAN's least direct gap, at a point near k = (0.61, 0, 0), is weak: its Kane energy 2|p|²/m is 0.13 eV, as a mean over polarisations (0.03 along a, 0.00 along b and 0.34 along c). The first transition at that point whose mean Kane energy is 1 eV or more lies 1.68 eV higher.", "Some polarisation reaches 1 per μm at 4.85 eV, and at 5.21 eV all of them do, a spread of 0.36 eV. By axis, it is first reached at 4.96 eV along a, 5.21 eV along b and 4.85 eV along c.", "Up to 12 eV, the mean ε₂, smoothed, has peaks of 4.8 at 7.5 eV, 5.1 at 8.3 eV and 4.6 at 8.9 eV.", "The onsets share the error of HSE06's gap. In our tests on crystals other than halides to which it gave 4 to 6 eV, HSE06 missed 14 measured band gaps by 0.4 eV on average, nearly always too narrow, and 28 edges of absorption by as much, either way."]}, "run_times": {"this_property": ["HSE06 single point with band energies (15 atoms, 32 k-points, bands at 2 k-points): 19 s on 16 vCPUs (AMD EPYC).", "r²SCAN single point with independent-particle optics, 2 runs (15 atoms, 96 k-points): 14 s (1 k-point for the optics, 30 empty bands) and 3.2 min (46 empty bands) on 4 vCPUs (AMD EPYC).", "Together these used 19 vCPU-minutes."]}}